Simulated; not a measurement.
{"formula": "LiAgGa2Te4", "space_group": "I-4", "property": "phonon spectrum", "method": {"name": "harmonic phonons by finite displacements in r²SCAN+rVV10", "program": "The DFT code for the forces and phonopy 4.13 for the interpolation, with our own scripts for the force constants and sums", "known_error": "In our tests of r²SCAN on insulators without moments, the highest optical frequency at Γ, without any longitudinal shift, was typically 1.3% from the measured one (91 crystals) and the entropy at 298 K 1.2% (62), with nine in ten within about 6 and 4%, but one soft polar mode was 30% too low."}, "notes": ["The force constants are from frozen waves at 4 distinct wavevectors, on a superlattice that is at least 12 Å across.", "The LO–TO splitting is from Born charges and ε∞ found by perturbation theory with r²SCAN.", "The optical frequencies at Γ are without the shift of the longitudinal modes.", "The sums over the modes are given whether or not the crystal survives to each temperature, and leave out anharmonicity and thermal expansion.", "An instability between the calculated wavevectors could be missed, as could a weak one to a uniform strain.", "The Debye temperature is that of a Debye spectrum with the same mean frequency, and can lie far from the usual one, which rests on the sound waves.", "The dispersion's lines are in the reciprocal axes of the conventional cell, and run from Γ up to the wave that doubles the primitive cell. A point with * is interpolated, which is least sure for the lowest branches, and can make a real mode imaginary. At ζ = 0 the longitudinal modes have their shift for that direction.", "Wavevectors q are in the reciprocal axes of the conventional cell.", "The values leave out spin–orbit coupling.", "The remaining notes are on the crystal's structure and ground state.", "r²SCAN+rVV10 puts Cu's and Ag's filled d levels too high, so such a compound's gap is typically 0.6 to 1.1 eV too narrow, and can close.", "With spin–orbit coupling a gap in r²SCAN+rVV10 is usually too narrow, so it needn't be nearer the real one than the gap without."], "values": {"has_imaginary_modes": false, "highest_frequency_cm-1": 338, "optical_frequencies_at_gamma_cm-1": [37, 37, 55, 73, 73, 81, 108, 126, 126, 128, 131, 143, 194, 199, 199, 206, 208, 208, 318, 330, 330], "highest_longitudinal_frequency_at_gamma_cm-1": 338, "frequencies_at_zone_boundary_cm-1": {"q = (1/2, 0, 1/2)": [30, 39, 42, 46, 57, 60, 68, 76, 83, 100, 109, 118, 130, 139, 143, 194, 199, 202, 208, 210, 219, 311, 332, 336], "q = (1/2, 1/2, 0)": [31, 34, 36, 38, 43, 50, 62, 68, 100, 109, 118, 122, 126, 140, 142, 196, 201, 206, 209, 210, 213, 319, 331, 333], "q = (0, 0, 1)": [32, 32, 43, 49, 49, 52, 52, 62, 76, 95, 127, 127, 127, 137, 140, 198, 198, 204, 211, 218, 218, 322, 333, 333]}, "dispersion_cm-1": {"(ζ, 0, 0)": {"ζ = 0": [0, 0, 0, 37, 37, 55, 73, 73, 81, 108, 126, 127, 128, 131, 143, 194, 199, 203, 205, 208, 219, 318, 330, 338], "ζ = 1/4*": [22, 25, 37, 39, 44, 55, 68, 72, 84, 104, 119, 121, 133, 135, 142, 193, 200, 203, 204, 210, 219, 315, 331, 338], "ζ = 1/2*": [35, 40, 41, 44, 55, 61, 64, 74, 85, 99, 111, 117, 129, 139, 143, 194, 200, 202, 208, 210, 219, 311, 332, 336], "ζ = 3/4*": [35, 38, 43, 48, 51, 55, 58, 70, 81, 98, 118, 121, 128, 138, 143, 198, 199, 204, 207, 215, 219, 317, 333, 335], "ζ = 1": [32, 32, 43, 49, 49, 52, 52, 62, 76, 95, 127, 127, 127, 137, 140, 198, 198, 204, 211, 218, 218, 322, 333, 333]}, "(ζ, ζ, 0)": {"ζ = 0": [0, 0, 0, 37, 37, 55, 73, 73, 81, 108, 126, 127, 128, 131, 143, 194, 199, 203, 205, 208, 219, 318, 330, 338], "ζ = 1/8*": [15, 18, 28, 38, 41, 55, 70, 71, 83, 106, 120, 126, 130, 135, 143, 194, 199, 203, 204, 209, 219, 316, 331, 338], "ζ = 1/4*": [27, 31, 40, 42, 49, 54, 65, 68, 85, 105, 115, 124, 132, 137, 142, 194, 200, 204, 205, 211, 217, 315, 332, 336], "ζ = 3/8*": [32, 36, 38, 40, 48, 51, 60, 69, 93, 110, 115, 121, 131, 138, 142, 195, 200, 205, 207, 212, 213, 317, 332, 333], "ζ = 1/2": [31, 34, 36, 38, 43, 50, 62, 68, 100, 109, 118, 122, 126, 140, 142, 196, 201, 206, 209, 210, 213, 319, 331, 333]}, "(0, 0, ζ)": {"ζ = 0": [0, 0, 0, 37, 37, 56, 73, 73, 83, 108, 126, 126, 128, 133, 143, 199, 199, 202, 208, 208, 214, 323, 330, 330], "ζ = 1/4*": [11, 11, 22, 38, 38, 55, 71, 71, 79, 109, 126, 126, 129, 131, 143, 199, 199, 203, 210, 210, 213, 323, 331, 331], "ζ = 1/2*": [22, 22, 40, 40, 41, 54, 66, 66, 72, 109, 126, 126, 127, 132, 143, 198, 198, 203, 212, 214, 214, 323, 332, 332], "ζ = 3/4*": [30, 30, 43, 43, 45, 59, 59, 63, 68, 102, 127, 127, 127, 135, 142, 198, 198, 204, 212, 217, 217, 322, 333, 333], "ζ = 1": [32, 32, 43, 49, 49, 52, 52, 62, 76, 95, 127, 127, 127, 137, 140, 198, 198, 204, 211, 218, 218, 322, 333, 333]}}, "density_of_states": {"bin_width_cm-1": 20, "percent_of_modes": [0, 10, 15, 8, 4, 9, 11, 4, 0, 6, 19, 0, 0, 0, 0, 4, 9]}, "mean_frequency_cm-1": 143, "mean_frequency_by_element_cm-1": {"Li": 316, "Ag": 80, "Ga": 162, "Te": 106}, "debye_temperature_of_the_mean_frequency_K": 275, "widest_gap_cm-1": 92, "branch_groups": [{"branches": 15, "range_cm-1": [0, 145], "kinetic_energy_percent": {"Te": 67, "Ag": 20, "Ga": 13}}, {"branches": 6, "range_cm-1": [193, 219], "kinetic_energy_percent": {"Ga": 68, "Te": 31}}, {"branches": 1, "range_cm-1": [311, 323], "kinetic_energy_percent": {"Li": 95}}, {"branches": 2, "range_cm-1": [330, 338], "kinetic_energy_percent": {"Li": 96}}], "zero_point_energy_meV_per_atom": 26.6, "vibrational_free_energy_meV_per_atom": {"50 K": 25, "100 K": 18, "200 K": -8, "298 K": -45, "600 K": -202, "1000 K": -470}, "vibrational_entropy_J_per_K_mol_atoms": {"50 K": 8.0, "100 K": 17.7, "200 K": 31.7, "298 K": 40.9, "600 K": 57.8, "1000 K": 70.5}, "isochoric_heat_capacity_J_per_K_mol_atoms": {"50 K": 10.7, "100 K": 17.5, "200 K": 22.3, "298 K": 23.6, "600 K": 24.6, "1000 K": 24.8}, "isochoric_specific_heat_at_298_K_J_per_g_K": 0.247, "mean_on_site_force_constant_N_per_m": {"Li": 42, "Ag": 52, "Ga": 127, "Te": 113}, "rms_displacement_along_one_axis_at_298_K_Å": {"Li": 0.169, "Ag": 0.167, "Ga": 0.124, "Te": 0.126}, "rms_displacement_along_one_axis_at_0_K_Å": {"Li": 0.095, "Ag": 0.053, "Ga": 0.047, "Te": 0.043}, "rms_displacement_by_axis_at_298_K_Å": {"Li": {"c": 0.179, "perpendicular to c": 0.163}, "Ag": {"c": 0.17, "perpendicular to c": 0.165}, "Ga": {"c": 0.121, "perpendicular to c": 0.126}, "Te": {"c": 0.131, "perpendicular to c": 0.124}}}, "structure": {"cell": {"a": 6.329, "c": 11.882}, "sites": [["Li", "2a", 0, 0, 0], ["Ag", "2c", 0, 0.5, 0.25], ["Ga", "2b", 0, 0, 0.5], ["Ga", "2d", 0, 0.5, 0.75], ["Te", "8g", 0.2333, 0.2536, 0.6229]], "relaxed_in": "r²SCAN+rVV10", "starting_structure": "a calculated one, made by putting other elements into a structure from the Materials Project or the Crystallography Open Database and relaxing it with the learned potential PET-OMat"}, "ground_state": {"method": "r²SCAN+rVV10", "program": "dft", "energy_above_hull_meV_per_atom": 0, "magnetic_order": "none"}, "notes_on_the_results": {"notes": ["The zone's boundary is listed only where a wave doubles the cell. The softest mode there has 59% of its kinetic energy on Te, 25% on Ag and 16% on Ga. Ag moves furthest."]}, "run_times": {"this_property": ["r²SCAN+rVV10 single point (8 atoms, 128 k-points): 23 s on 4 vCPUs (Intel Xeon).", "r²SCAN+rVV10 single point, 58 runs: from 7 s (8 atoms, 128 k-points) to 45 s (16 atoms, 64 k-points) on 16 vCPUs, summing to 21 min.", "r²SCAN DFPT permittivity and Born charges with their ground state (8 atoms, 75 k-points, 6×6×6 k-mesh for the density and further k-points of its own for the field's response): 38 s on 16 vCPUs (AMD EPYC).", "phonopy, phonon spectrum and thermal properties from given force constants (8 atoms): 2 s on 4 vCPUs (AMD EPYC).", "phonopy, phonon density of states from given force constants (8 atoms): 1 s on 4 vCPUs (AMD EPYC).", "phonopy, phonon dispersion from given force constants (8 atoms): 1 s on 4 vCPUs (AMD EPYC).", "Together these used 5.9 vCPU-hours."]}}